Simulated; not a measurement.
{"formula": "NaCe2Br6", "space_group": "P-31m", "property": "Bader charges", "method": {"name": "r²SCAN+U (U = 1 eV on Ce), with Bader's analysis of the density", "program": "our DFT code", "known_error": "In our tests on over 100 crystals, our DFT code's and VASP's mean charges of an element differed by 0.01 e in the median, and by about 0.3 e at most, in perchlorates, where our DFT code's match a calculation with all the electrons."}, "notes": ["A Bader charge is not an oxidation state: in a salt it's usually smaller, and in an alloy it also counts how the atoms share the space.", "Our own script averages the atoms' charges, and gives any maximum of the density on a bond between two like atoms of a non-metal or metalloid to those atoms.", "The remaining notes are on the crystal's structure and ground state.", "In our tests on UO₂, CeO₂ and CeF₃, the gap in r²SCAN+U was about 1 to 3 eV too narrow (against the measured gaps in Chen and Kaltsoyannis, J. Phys. Chem. C 126, 11426, 2022; Lukens et al., Chemical Science, 2023; and Itoh et al., Journal of Luminescence, 2009).", "r²SCAN+U can choose the wrong magnetic order, or give one to a crystal that really has none."], "caution": "The crystal's structure or ground state is in some doubt; see the notes after the results.", "structure": {"cell": {"a": 7.565, "c": 6.566}, "sites": [["Na", "1a", 0, 0, 0], ["Ce", "2d", "1/3", "2/3", 0.5], ["Br", "6k", 0.3397, 0, 0.2475]], "relaxed_in": "r²SCAN+U (U = 1 eV on Ce)", "starting_structure": "a guess, made by putting other elements into a known structure and scaling its cell"}, "values": {"mean_charges_e": {"Na": 0.89, "Ce": 1.81, "Br": -0.75}, "mean_basin_volumes_Å3": {"Na": 10.6, "Ce": 23.0, "Br": 43.9}}, "ground_state": {"method": "r²SCAN+U", "program": "our DFT code", "energy_above_hull_meV_per_atom": 45, "magnetic_order": "ferromagnetic", "kind_of_order_is_decided_in_this_method": false}, "notes_on_the_results": {"notes": ["The remaining notes are on the crystal's structure and ground state.", "The crystal's relaxation moved far from the starting structure.", "The magnetic order is undecided, since the lowest states are too close to rank with confidence.", "In its magnetic order, a distortion strains the crystal by up to 1.1% and shifts atoms by up to 0.08 Å, which is averaged out in the structure that is given."]}, "run_times": {"this_property": ["Our DFT code, r²SCAN+U single point with Bader charges (9 atoms, 192 k-points, spin-polarised): 1.9 min on 16 vCPUs (Intel Xeon)."]}}